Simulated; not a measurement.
{"formula": "AgAsTeO6", "space_group": "P-31c", "property": "point defect", "of": {"defect": "Si on As's site"}, "method": {"name": "r²SCAN supercell at one k-point, searched from several starting structures in PBEsol, corrected for its size, and set against HSE06's band edges", "program": "VASP 6.6.1, with our DFT code for the band edges and the permittivity, and pydefect 0.10.1 for the correction", "known_error": "Twenty-four acceptors' levels were 0.26 eV from measured ones on average, and mostly too deep, and localised holes were up to 0.8 eV too deep; formation energies were 0.5 eV off for Schottky and Frenkel pairs, nearly all in halides, and a like calculation of neutral oxygen vacancies was 0.8 eV off."}, "notes": ["Charges from +1 to −1 were calculated, in a supercell of 72 atoms whose images lie 10.0 Å apart. There, at one mean-value k-point, away from Γ, VASP relaxed eight defect structures with PBEsol, and then, with r²SCAN, the best at each charge that the defect held. A relaxation stops, often at its first step in the second functional, once it is predicted to gain under 4 meV more in the first or 8 meV in the second, and that gain is counted. One that runs out of steps may have up to 50 meV left. The size correction (after Kumagai and Oba) uses a static permittivity of 6.1 to 10.9 by axis.", "Only the nearest neighbours are listed, so longer bonds may be left out.", "The remaining notes are on the crystal's structure and ground state.", "r²SCAN puts Cu's and Ag's filled d levels too high, so such a compound's gap is typically 0.8 to 1.5 eV too narrow, and can close."], "caution": "Some of these results are doubtful; see the notes after them.", "values": {"host_band_gap_eV": 2.11, "stable_charges": [0, -1], "further_charges_may_be_stable": true, "transition_levels": [{"charges": "0/-1", "above_valence_band_eV": 0.65, "below_conduction_band_eV": 1.46, "kind": "hole localised at the defect"}], "formation_energy_with_fermi_level_at_valence_band_top_eV": {"0": 1.64, "-1": 2.3}, "formation_energy_with_fermi_level_in_mid_gap_eV": 1.24, "growth_for_these_energies": {"chemical_potentials_from_elements_at_0_K_eV": {"Si": -7.54, "As": -2.56}, "in_equilibrium_with": ["solid SiO₂ from the Materials Project", "solid TeO₂ from the Materials Project", "solid Ag₃AsO₄ from the Materials Project", "solid As₂Te₃O₁₁ from the Materials Project"]}, "unpaired_electrons": {"0": 1, "-1": 0}, "capture_of_a_carrier": {"charge_before": 0, "captures": "electron", "zero_phonon_line_eV": 1.45, "relaxation_energy_eV": 0.28, "mean_phonon_energy_meV": 60, "huang_rhys_factor": 4.7, "classical_barrier_to_nonradiative_capture_eV": 1.21, "emission_peak_if_radiative_eV": 1.17, "emission_width_at_300_K_eV": 0.34}}, "structure": {"cell": {"a": 5.023, "c": 10.606}, "sites": [["Ag", "2b", 0, 0, 0], ["As", "2c", "1/3", "2/3", 0.25], ["Te", "2d", "2/3", "1/3", 0.25], ["O", "12i", 0.0135, 0.3848, 0.1504]], "relaxed_in": "r²SCAN", "starting_structure": "a calculated one from the Alexandria database"}, "ground_state": {"method": "r²SCAN", "program": "our DFT code", "energy_above_hull_meV_per_atom": 0, "magnetic_order": "none"}, "notes_on_the_results": {"notes": ["Aligned by the mean electrostatic potential, HSE06's valence-band top lies 0.94 eV below r²SCAN's, and its conduction-band bottom 0.41 eV above r²SCAN's, whose gap is 0.76 eV with the supercell's settings. These values leave out spin–orbit coupling, which narrows the ground state's gap by 0.05 eV. Unless it is said below, a deep level stays put while those edges move, so its depth changes by that edge's shift.", "At the level (0/−1) the hole is localised on a pair of Ag that were 7.13 Å apart. Its energy is taken from the orbital that it empties, in the distorted cell with that orbital filled, since r²SCAN would spread it out, and moves with the valence-band top from r²SCAN to HSE06. It isn't known whether the defect can turn positive, since no starting structure put a second hole into the first one's distortion.", "At a charge of −1, it has 6 O at 1.80 Å, where As had 6 O at 1.85 Å. At a charge of 0 the defect has the localised hole. It is shared by two Ag, which close from 7.13 to 6.97 Å and hold 42% and 25% of its orbital.", "By these energies the crystal can't form from O₂ at 1000 K and 1 bar (−1.10 eV for O), so the growth that needs the least of that gas is taken, whether or not it is the best.", "At a charge of 0 the defect can capture an electron from the conduction-band bottom, which frees 1.45 eV. The atoms then move, by 1.4 amu^½ Å in mass-weighted distance, and give 0.28 eV to phonons, so the emission peaks at 1.17 eV. Of that relaxation, 0.18 eV is the correction for the cell's size, mostly for the ions' polarisation beyond it. The motion and its forces are only those within the cell. By the forces that set off that motion, the phonons' mean energy is 60 meV, and so the Huang–Rhys factor is 4.7. That makes the band 0.31 eV wide at half its height in the cold, and 0.34 eV at 300 K. The two states' parabolas cross 1.2 eV up, which is the classical barrier to capture without light. Any error in HSE06's gap passes into these energies. Stiff modes rule the phonons' mean energy, so the Huang–Rhys factor is a lower bound. In our tests in GaN, this method's emission peaks were 0.15 to 0.9 eV too low.", "By this method a hole also traps itself in the perfect crystal, by 0.24 eV, so no more than the rest of its depth binds it to the defect."]}, "run_times": {"this_property": ["Our DFT code, r²SCAN single point (18 atoms, 48 k-points): 11 s on 4 vCPUs (Intel Xeon).", "Our DFT code, HSE06 single point with band energies (18 atoms, 75 k-points, bands at 3 k-points): 97 s on 16 vCPUs (Intel Xeon).", "Our DFT code, r²SCAN single point with band energies (18 atoms, 108 k-points, bands at 4 k-points): 17 s on 4 vCPUs (Intel Xeon).", "Our DFT code, r²SCAN DFPT Γ-point phonons, permittivity and Born charges with their ground state (18 atoms, 108 k-points, further k-points of its own for the field's response): 1.8 min on 16 vCPUs (Intel Xeon).", "pydefect, finite-size charge corrections, 11 runs: 2 to 4 s each on 4 vCPUs (AMD EPYC), summing to 30 s.", "Its runs, timed or not, include those on the perfect crystal, and any on an element, but not those behind its hull of competing phases."]}}